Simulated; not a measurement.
{"formula": "MnCu6Zn", "space_group": "C2/m", "property": "plasma frequency and Fermi velocity", "method": {"name": "r²SCAN", "program": "The DFT code and BoltzTraP2 26.3.1", "known_error": "In our tests on 28 metals, its plasma frequencies missed the measured ones by 13% in the median and were mostly too high, most of all in the magnets Fe and FeSn, at 1.7 and 2.6 times the measured."}, "notes": ["BoltzTraP2 interpolated the bands from 854 irreducible k-points. The sums over the Fermi surface are at 300 K, without spin–orbit coupling. The plasma frequency is Drude's, unscreened. All electrons are taken to have one mean free path λ, which isn't calculated. Correlations that make electrons heavier are left out.", "These are the figures of the magnetic order that is given, and can change much with that order.", "The remaining notes are on the crystal's structure and ground state.", "r²SCAN can give a metal moments that are too large, or that the real one lacks, and can choose the wrong order."], "values": {"plasma_frequency_eV": 5.34, "rms_fermi_velocity_1e5_m_per_s": 6.91, "resistivity_times_mean_free_path_1e-16_ohm_m2": 12.7, "lowest_plasma_frequency_eV": 4.3, "highest_plasma_frequency_eV": 5.96, "resistivity_times_mean_free_path_along_best_axis_1e-16_ohm_m2": 10.6, "resistivity_times_mean_free_path_along_worst_axis_1e-16_ohm_m2": 19.3}, "structure": {"cell": {"a": 8.165, "b": 3.638, "c": 7.268, "beta": 116.55}, "sites": [["Mn", "2a", 0, 0, 0], ["Cu", "4i", 0.2505, 0, 0.3768], ["Cu", "4i", 0.2505, 0, 0.8739], ["Cu", "4i", 0.4991, 0, 0.2521], ["Zn", "2c", 0, 0, 0.5]], "relaxed_in": "r²SCAN", "starting_structure": "a calculated one from the Alexandria database"}, "ground_state": {"method": "r²SCAN", "program": "dft", "energy_above_hull_meV_per_atom": 9, "magnetic_order": "antiferromagnetic"}, "notes_on_the_results": {"notes": ["The plasma frequency is 5.96 eV at 14° from a, 5.60 along b and 4.30 at 14° from the normal to the ab plane, with a root mean square of 5.34. On their own k-mesh, these sums have 0.28 states per eV and atom at the Fermi level.", "The resistivity times λ is 10.6 × 10⁻¹⁶ Ω m² at 11° from a, 11.1 along b and 19.3 at 11° from the normal to the ab plane, with a harmonic mean of 12.7."]}, "run_times": {"this_property": ["r²SCAN single point with band energies, 10 runs (16 atoms, 480 k-points, spin-polarised): from 42 s (bands at 156 k-points) to 65 s (bands at 285 k-points) on 16 vCPUs (AMD EPYC), summing to 8.7 min.", "BoltzTraP2, band interpolation and Boltzmann transport, 3 runs (16 atoms, 18 bands): from 9 s (112 irreducible k-points) to 19 s (854 irreducible k-points) on 4 vCPUs (AMD EPYC), summing to 39 s.", "Together these used 2.4 vCPU-hours."]}}